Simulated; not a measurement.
{"formula": "La2YRhO6", "space_group": "P2_1/c", "property": "spin–orbit splittings at the band edges", "method": {"name": "r²SCAN with spin–orbit coupling", "program": "dft", "known_error": "In our tests on 11 semiconductors with no atom heavier than tellurium, r²SCAN's split-off energies were typically 5% under the measured ones (in Carrier and Wei, arXiv:cond-mat/0403409), while its gaps are usually too narrow, and its spin splittings have had only one test against measurement (Sakano et al., arXiv:1205.3005)."}, "notes": ["The bands, and so the gap, were made self-consistent with spin–orbit coupling, with no atom moved.", "The crystal has an inversion, which with time reversal keeps every level twofold, so no band's spins are split.", "Coordinates of k are in the reciprocal axes of the conventional cell.", "The remaining notes are on the crystal's structure and ground state.", "In our tests on compounds of Rh, Ir, Pd, Pt or Au with oxygen or a halogen, the gap in r²SCAN was typically 30 to 50% narrower than HSE06's, which may itself be too wide."], "structure": {"cell": {"a": 5.712, "b": 5.904, "c": 9.88, "beta": 124.25}, "sites": [["La", "4e", 0.2673, 0.0536, 0.7509], ["Y", "2a", 0, 0, 0], ["Rh", "2d", 0.5, 0, 0.5], ["O", "4e", 0.1536, 0.0382, 0.2612], ["O", "4e", 0.2649, 0.6949, 0.0554], ["O", "4e", 0.3678, 0.2098, 0.0563]], "relaxed_in": "r²SCAN", "starting_structure": "a calculated one from the Alexandria database"}, "values": {"r²SCAN_gap_without_the_coupling_eV": 2.1, "r²SCAN_gap_with_the_coupling_eV": 2.08, "valence_top_at": "zone-boundary point k = (0.5, 0, 0)", "conduction_bottom_at": "Γ", "valence_spin_splitting_meV": 0, "valence_spin_splitting_coefficient_α_eV_Å": 0, "conduction_spin_splitting_meV": 0, "conduction_spin_splitting_coefficient_α_eV_Å": 0}, "ground_state": {"method": "r²SCAN", "program": "dft", "energy_above_hull_meV_per_atom": 32, "magnetic_order": "none"}, "notes_on_the_results": {"notes": ["Without the coupling, the valence edge at the zone-boundary point k = (0.5, 0, 0) has three levels within 191 meV. With it, the second pair of levels there lies 149 meV lower than the first, and the third 245 meV lower. The closest fit to one threefold level has a split-off energy of 118 meV. That doesn't count as a value, since without the coupling another level lies only 101 meV beyond them, and may be among those pairs.", "Without the coupling, the conduction edge isn't a threefold level that lies clear of the other bands, so it gets no split-off energy."]}, "run_times": {"this_property": ["r²SCAN+SOC single point with band energies (20 atoms, 36 k-points, with a search for the band edges over many further k-points): 32 s on 16 vCPUs (AMD EPYC)."]}}